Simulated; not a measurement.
{"formula": "Na2AgNpO6", "space_group": "C2/m", "property": "refractive index and optical absorption", "method": {"name": "r²SCAN by independent particles, moved to HSE06's gap, without excitons, local fields, phonons or spin–orbit coupling", "program": "dft", "known_error": "In our tests on 54 crystals with direct gaps over 1.2 eV, it missed the refractive index measured below the gap by 3% on average, while Abbe numbers were about a quarter too high, and absorption near the edge was often only half the measured."}, "notes": ["The onsets share the error of HSE06's gap. In our three tests on gaps that end in an empty f level, HSE06 without spin–orbit coupling lay 0 to 1.1 eV above the measured optical gap.", "Coordinates of k are in the reciprocal axes of the conventional cell.", "The remaining notes are on the crystal's structure and ground state.", "Where empty 5f levels set the gap, that in r²SCAN can be far narrower than a hybrid functional's, and we haven't tested it against measurement.", "With spin–orbit coupling a gap in r²SCAN is usually too narrow, so it needn't be nearer the real one than the gap without."], "caution": "Some of these results are doubtful; see the notes after them.", "values": {"refractive_index_at_long_wavelengths": 2.37, "electronic_permittivity": 5.62, "refractive_index_at_589_nm": 2.83, "refractive_index_at_589_nm_by_polarisation": {"perpendicular to the bc plane": 2.12, "along b": 3.08, "along c": 3.16}, "birefringence_at_long_wavelengths": 0.511, "birefringence_at_589_nm": 1.039, "abbe_number": null, "onset_of_direct_absorption_at_1_per_μm_eV": 2.2, "onset_above_band_gap_eV": 0.38, "onset_of_direct_absorption_at_10_per_μm_eV": 2.28, "direct_absorption_at_589_nm_per_μm": 0.051, "efficiency_of_an_ideal_solar_cell_0.5_μm_thick_by_direct_absorption_percent": 15.2}, "structure": {"cell": {"a": 10.842, "b": 5.625, "c": 5.19, "beta": 118.31}, "sites": [["Na", "4i", 0.2471, 0, 0.8071], ["Ag", "2a", 0, 0, 0], ["Np", "2d", 0, 0.5, 0.5], ["O", "4i", 0.3229, 0, 0.4637], ["O", "8j", 0.0753, 0.2418, 0.8323]], "relaxed_in": "r²SCAN", "starting_structure": "a calculated one from the Alexandria database"}, "ground_state": {"method": "r²SCAN", "program": "dft", "energy_above_hull_meV_per_atom": 65, "magnetic_order": "none"}, "notes_on_the_results": {"notes": ["Every transition is moved up by 1.21 eV, which makes the least direct gap 2.04 eV, as in HSE06. The band gap in HSE06 is 1.82 eV, and without phonons nothing is absorbed between the two.", "The transition across r²SCAN's least direct gap, at the zone-boundary point k = (1, 0, −0.5), is forbidden or nearly so: its Kane energy 2|p|²/m is under 0.01 eV. No transition at that point up to 3.0 eV higher has a mean Kane energy of 1 eV.", "Some polarisation reaches 1 per μm at 2.19 eV, and at 2.90 eV all of them do, a spread of 0.71 eV. The first polarisation lies at 7° from c and the last nearly perpendicular to the bc plane, 87° apart.", "Up to 9 eV, the mean ε₂, smoothed by 0.1 eV, has peaks of 2.9 at 2.5 eV, 6.8 at 3.8 eV and 4.8 at 5.6 eV.", "Light of 589 nm lies above the direct gap, so the index there is the real part of a complex one, which we haven't tested and which can change fast with the wavelength. The mean index rises by 0.0282 from 656 to 486 nm, for an Abbe number of 65.2, which doesn't count, since the crystal absorbs at or near those wavelengths.", "Sunlight (AM1.5G) offers 19.1 mA/cm² above the band gap of 1.82 eV, of which a film 500 nm thick on a mirror, with no reflection at its front, absorbs 10.9 by direct transitions. With only the radiative loss of a perfect absorber with that gap, a film's efficiency would be 15.2%. That is as uncertain as the absorption near the edge.", "The shift exceeds the gap that it corrects, so the strength of the absorption near the edge is uncertain. With an empty 5f shell, the real absorption can begin far under HSE06's gap. UO₃'s begins about 1 eV under it (Wei et al., Chem. Sci. 16, 6744, 2025), and uranyl salts absorb from 2.5 eV (Skrodzki et al., Sci. Rep. 8, 11629, 2018), though our HSE06 gives UO₂F₂ a gap of 5.0 eV. If p, d or f levels of Np form a band edge, spin–orbit coupling mixes them, which can brighten a weak or forbidden transition, though not one that parity forbids, and can shrink the spread between polarisations. r²SCAN misplaces the f levels of Np, so the transitions from or to them are unreliable.", "Spin–orbit coupling, which is left out, narrows the least direct gap by 0.11 eV, and may move the onsets by as much."]}, "run_times": {"this_property": ["HSE06 single point with band energies (10 atoms, 135 k-points, bands at 6 k-points): 2.2 min on 16 vCPUs (Intel Xeon).", "r²SCAN single point with independent-particle optics, 2 runs (10 atoms, 245 k-points): 43 s (1 k-point for the optics, 26 empty bands) and 7.5 min (43 empty bands, k·p interpolation between the k-points) on 4 vCPUs (Intel Xeon).", "Together these used 69 vCPU-minutes."]}}